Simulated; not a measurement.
{"material": "amorphous Si₇₈La₁₆B₆ oxynitride with 44% N", "nominal_atomic_percent": {"B": 2.35, "La": 6.28, "N": 26.74, "O": 34.03, "Si": 30.6}, "how_its_cells_were_made": "The learned potential PET-MAD-S 1.6 cooled 6 melts of about 99 atoms (starting temperature 4000 to 4300 K) at 110 to 120 K/ps, with its pressure corrected to DFT's, to 45% of their starting temperature, and then to 300 K in a few ps. VASP, in r²SCAN+rVV10 without spin, then relaxed each glass's atoms and volume at 0 K. Springs kept the hot anions from pairing. So fast a quench leaves more disorder than a real glass has, and the composition may really crystallise or unmix.", "caution": "Some of these results are doubtful; see the notes after them.", "cell": "Number 3 of 6. One cell's values scatter about the glass's.", "atoms_in_the_cell": {"B": 2, "La": 7, "N": 27, "O": 35, "Si": 31}, "structure": {"method": "A learned potential's quench, last relaxed in r²SCAN+rVV10 by our DFT code.", "cubic_cell_side_angstrom": 11.188, "positions_angstrom": {"B": [[8.29, 7.84, 4.59], [5.93, 10.16, 3.9]], "La": [[1.78, 6.3, 1.61], [0.68, 8.21, 4.8], [10.94, 0.32, 8.82], [0.25, 7.11, 8.23], [7.35, 10.49, 9.23], [7.59, 1.39, 1.49], [5.74, 5.98, 3.84]], "N": [[9.82, 8.5, 0.82], [2.13, 4.97, 3.9], [8.35, 4.11, 10.84], [1.94, 6.73, 6.37], [9.07, 6.82, 9.78], [6.46, 6.04, 9.06], [4.7, 3.79, 4.07], [7.96, 6.48, 4.82], [3.45, 3.39, 8.92], [3.23, 10.83, 2.2], [9.66, 10.57, 4.72], [2.64, 2.28, 2.68], [8.68, 6.33, 1.15], [7.21, 8.74, 11.17], [5.41, 1.89, 2.18], [3.87, 6.35, 8.39], [4.73, 9.59, 4.28], [4.32, 5.51, 10.66], [9.57, 10.92, 2.23], [6.32, 4.91, 1.57], [1.66, 5.53, 9.67], [8.72, 3.72, 2.31], [3.48, 1.54, 0.03], [8.05, 5.55, 7.32], [7.02, 10.59, 3.32], [8.74, 8.3, 3.3], [8.09, 8.82, 5.6]], "O": [[4.87, 8.16, 10.25], [2.82, 10.12, 10.69], [9.92, 1.98, 3.88], [9.24, 10.76, 10.63], [1.23, 2.95, 10.48], [0.69, 9.25, 9.3], [2.76, 4.07, 6.44], [0.44, 10.51, 0.38], [0.82, 0.3, 3.47], [7.23, 1.58, 10.46], [5.39, 1.33, 4.96], [10.93, 5.05, 0.25], [4.14, 6.13, 5.59], [10.37, 6.38, 6.19], [9.53, 2.05, 9.29], [7.25, 3.27, 8.53], [7.69, 8.4, 8.14], [9.17, 4.13, 5.17], [1.54, 8.0, 0.29], [2.85, 0.95, 4.91], [8.88, 10.86, 7.47], [2.32, 9.58, 5.55], [1.95, 1.05, 8.88], [4.34, 8.45, 6.82], [11.02, 6.92, 2.84], [4.35, 11.01, 6.7], [4.89, 8.71, 1.76], [4.18, 6.27, 2.11], [3.67, 3.98, 1.45], [2.54, 8.25, 3.1], [7.3, 2.59, 4.06], [5.24, 10.58, 0.11], [10.69, 9.11, 6.77], [10.44, 4.66, 9.15], [5.38, 4.17, 7.13]], "Si": [[9.0, 5.6, 5.88], [3.21, 5.07, 9.38], [9.67, 7.4, 2.14], [9.55, 5.27, 10.46], [5.0, 6.68, 9.62], [8.61, 10.0, 3.42], [3.74, 9.26, 2.81], [0.57, 4.39, 10.14], [2.56, 2.17, 9.82], [3.91, 2.31, 1.48], [5.6, 8.96, 0.3], [3.66, 11.07, 0.47], [2.57, 5.38, 5.47], [7.94, 4.74, 1.25], [3.57, 7.03, 6.88], [2.39, 0.75, 3.34], [3.16, 3.77, 3.38], [10.42, 0.47, 3.62], [8.16, 2.74, 9.77], [8.82, 3.21, 3.88], [4.78, 5.2, 1.05], [3.96, 3.3, 7.25], [10.06, 10.17, 0.72], [8.52, 7.71, 0.02], [7.86, 6.85, 8.5], [4.1, 1.25, 5.94], [3.87, 9.68, 5.86], [6.7, 4.67, 7.98], [9.32, 9.83, 6.29], [1.37, 9.39, 10.76], [5.68, 2.44, 3.79]]}}, "density": {"method": "The volume that VASP's r²SCAN+rVV10 gave after the learned potential's quench.", "known_error": "It was 4% from the measured density (root mean square) in 45 oxide glasses and dense films.", "g_per_cm3": 3.32}, "thermal_conductivity": {"method": "Calculated by the harmonic theory of Allen and Feldman, in r²SCAN+rVV10 without spin, by our plane-wave PAW DFT code. That relaxed the cell's atoms again at its volume, to 0.003 eV/Å, and found its force constants by perturbation theory, at 500 eV and Γ. They were interpolated to 4×4×4 wavevectors. The long-ranged forces of the Born charges are left out in this cell, where the filled and empty levels at that k-point, which may be a defect's, lie within 0.5 eV, and the levels there are smeared by 0.05 eV. A mode's diffusivity sums its couplings to the others by the heat flux, and we gave that sum's delta function a Gaussian's standard deviation of 1.5 meV, which is four spacings of the lower half of the modes. The modes have Bose–Einstein statistics, and the structure is frozen at every temperature. Anharmonicity, the long free paths of sound waves, any electrons' heat and a film's interfaces are left out.", "known_error": "It usually reads low, and it failed its check on films. For about 55 bulk oxide glasses at room temperature, it gave a median 0.8 of the measured value, and 0.65 to 1.1 for eight in ten. About a quarter of those were measured as diffusivities, which we multiplied by our own heat capacities. For 19 oxide and nitride films the median was 0.8 too, but that range was 0.5 to 1.6, and it predicted the changes between one laboratory's films no better than assuming none. In–Zn and In–Ga–Zn oxides read 0.45 to 0.75, and no oxide of Hf or Zr could be checked. Other temperatures are nearly unchecked, and the cold values can be much lower still, as Si₃N₄'s was at 100 K.", "cautions": ["Some of these results are doubtful; see the notes after them."], "at_300_k_w_per_m_k": 0.757, "along_x_y_and_z_at_300_k_w_per_m_k": [0.76, 0.796, 0.716], "by_temperature_w_per_m_k": {"100 K": 0.357, "150 K": 0.512, "200 K": 0.623, "250 K": 0.701, "300 K": 0.757, "400 K": 0.83, "500 K": 0.872, "600 K": 0.899}, "notes_on_the_results": {"cautions": ["In this cell, some interpolated modes away from Γ are imaginary, and are left out."]}}, "notes_on_the_results": {"caution": ["In this cell, as last relaxed in r²SCAN+rVV10 by our DFT code, boron has only two neighbours within 2 Å at 1 of 2 sites. The learned potential's fast quench often leaves such atoms, which a real glass needn't have. In r²SCAN+rVV10, cells with them typically have a harmonic mode at 1,800 to 2,100 cm⁻¹, which cells without them lack."]}, "run_times": ["r²SCAN+rVV10 relaxation, perturbation theory and Allen–Feldman sums in our DFT code (102 atoms): 415 s on 16 vCPUs (AMD EPYC)."]}